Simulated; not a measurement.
{"formula": "Zr2Te3", "space_group": "R-3", "property": "band gap", "method": {"name": "HSE06, without phonons or spin–orbit coupling, but for the values that name the coupling", "program": "dft", "known_error": "In our tests HSE06 closed several narrow gaps, of up to 0.3 eV, and an optical one of 0.75 eV. A zero can also be false where the real crystal has a lower symmetry."}, "notes": ["The calculation keeps the crystal's symmetry, so it could miss a gap that needs orbitals or charges to order, or atoms to pair."], "values": {"band_gap_eV": 0.0, "band_gap_with_spin_orbit_eV": 0.0}, "structure": {"cell": {"a": 6.984, "c": 20.132}, "sites": [["Zr", "3a", 0, 0, 0], ["Zr", "3b", 0, 0, 0.5], ["Zr", "6c", 0, 0, 0.1608], ["Te", "18f", 0.0024, 0.3486, 0.9214]], "relaxed_in": "r²SCAN+rVV10", "starting_structure": "a calculated one from the Materials Project"}, "ground_state": {"method": "r²SCAN+rVV10", "program": "dft", "energy_above_hull_meV_per_atom": 2, "band_gap_eV": 0.0, "band_gap_with_spin_orbit_eV": 0.0, "magnetic_order": "none"}, "notes_on_the_results": {"notes": ["When HSE06 is made self-consistent with spin–orbit coupling, there is still no gap."]}, "run_times": {"this_property": ["HSE06 single point with band energies (10 atoms, 4×4×4 k-mesh, bands at 4 k-points): 1.7 min on 16 vCPUs (AMD EPYC).", "r²SCAN+SOC single point with band energies (10 atoms, 100 k-points, with a search for the band edges over many further k-points): 38 s on 16 vCPUs (AMD EPYC).", "HSE06+SOC single point with band energies (10 atoms, 4×4×4 k-mesh, bands at 2 k-points): 6.9 min on 32 vCPUs (AMD EPYC).", "r²SCAN single point (10 atoms, 50 k-points): 6 s on 4 vCPUs (AMD EPYC).", "r²SCAN single point (10 atoms, 7×7×7 k-mesh): 8 s on 16 vCPUs (AMD EPYC).", "r²SCAN single point with band energies (10 atoms, 196 k-points, bands at 138 k-points): 19 s on 16 vCPUs (AMD EPYC).", "Together these used 4.4 vCPU-hours."]}}